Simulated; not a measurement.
{"formula": "Rb3AgS2", "space_group": "R-3c", "property": "band gap under pressure", "method": {"name": "r²SCAN+rVV10, from cells of slightly less and more volume with the shape and atoms relaxed, at 0 K", "program": "dft", "known_error": "In our tests of r²SCAN on nine mostly stiff crystals without moments, the gap's dE/d ln V was on average 1.0 eV from the measured one and its dE/dP 7 meV per GPa, though a soft crystal's error per GPa can be many times that."}, "notes": ["The remaining notes are on the crystal's structure and ground state.", "r²SCAN+rVV10 puts Cu's and Ag's filled d levels too high, so such a compound's gap is typically 0.6 to 1.1 eV too narrow, and can close."], "values": {"gap_slope_with_pressure_meV_per_GPa": 112, "gap_slope_with_log_volume_eV": -2.29, "least_direct_gap_slope_with_log_volume_eV": -2.29, "hydrostatic_bulk_modulus_GPa": 20.5}, "structure": {"cell": {"a": 8.912, "c": 18.302}, "sites": [["Rb", "18e", 0.2776, 0, 0.25], ["Ag", "6b", 0, 0, 0], ["S", "12c", 0, 0, 0.1277]], "relaxed_in": "r²SCAN+rVV10", "starting_structure": "a guess, made by putting other elements into another crystal's structure, and relaxing or resizing it with learned potentials"}, "ground_state": {"method": "r²SCAN+rVV10", "program": "dft", "energy_above_hull_meV_per_atom": 0, "band_gap_eV": 2.51, "magnetic_order": "none"}, "notes_on_the_results": {"notes": ["With 2% less and more volume (steps of 0.02 in ln V), and the shape and atoms relaxed, the pressure changes by +0.43 and −0.39 GPa, which is a bulk modulus of 20.5 GPa. Each 1% of volume changes a by 0.40% and c by 0.19%.", "The r²SCAN+rVV10 gap changes by +46 meV when squeezed and by −46 meV when stretched, so dE/d ln V is −2.29 eV and dE/dP is 111.7 meV per GPa.", "The gap stays direct, so the least direct gap has nearly the same slope."]}, "run_times": {"this_property": ["r²SCAN+rVV10 relaxation in a fixed cell, 5 runs (12 atoms, 98 k-points): from 10 s (1 step) to 17 s (4 steps) on 16 vCPUs (Intel Xeon), summing to 65 s.", "r²SCAN+rVV10 single point with band energies, 3 runs (12 atoms, 3×3×3 k-mesh, bands at 24 k-points): 16 s each on 4 vCPUs (Intel Xeon), summing to 48 s.", "Together these used 21 vCPU-minutes."]}}